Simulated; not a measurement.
{"formula": "NaCuO", "space_group": "I4/mmm", "property": "refractive index and optical absorption", "method": {"name": "r²SCAN by independent particles, moved to HSE06's gap, without excitons, local fields, phonons or spin–orbit coupling", "program": "our DFT code", "known_error": "In our tests on 54 crystals with direct gaps over 1.2 eV, it missed the refractive index measured below the gap by 3% on average, while Abbe numbers were about a quarter too high, and absorption near the edge was often only half the measured."}, "notes": ["The onsets share the error of HSE06's gap. In our tests on 80 compounds of Cu or Ag, HSE06 missed the measured gap by 0.35 eV on average, and was usually too narrow.", "The remaining notes are on the crystal's structure and ground state.", "r²SCAN puts Cu's and Ag's filled d levels too high, so such a compound's gap is typically 0.8 to 1.5 eV too narrow, and can close."], "structure": {"cell": {"a": 8.748, "c": 4.665}, "sites": [["Na", "8i", 0.3268, 0, 0], ["Cu", "8h", 0.3511, 0.3511, 0], ["O", "8j", 0.2052, 0.5, 0]], "relaxed_in": "r²SCAN", "starting_structure": "a measured one from the Crystallography Open Database"}, "values": {"refractive_index_at_long_wavelengths": 2.01, "electronic_permittivity": 4.02, "refractive_index_at_589_nm": 2.14, "refractive_index_at_589_nm_by_polarisation": {"across c": 2.19, "along c": 2.02}, "birefringence_at_long_wavelengths": 0.118, "birefringence_at_589_nm": 0.171, "abbe_number": 8.4, "onset_of_direct_absorption_at_1_per_μm_eV": 2.82, "onset_above_band_gap_eV": 0.13, "onset_of_direct_absorption_at_10_per_μm_eV": 4.01, "direct_absorption_at_589_nm_per_μm": 0, "efficiency_of_an_ideal_solar_cell_0.5_μm_thick_by_direct_absorption_percent": 6.4}, "ground_state": {"method": "r²SCAN", "program": "our DFT code", "energy_above_hull_meV_per_atom": 0, "magnetic_order": "none"}, "repeats": [{"of": "an absorption spectrum", "report": ["Optical spectrum by independent particles, in VASP with r²SCAN, on the structure that r²SCAN relaxed in our DFT code, without excitons, local fields, phonons or spin–orbit coupling. It takes from our DFT code what the highest bands add to ε₁. VASP's own direct gap at our DFT code's k-point is 1.73 eV, against 1.73 in our DFT code. VASP's spectrum is moved to the first run's gaps in HSE06, which weren't repeated here.", "It gives: Kane energy of the transition across the least direct gap, 1.06 eV; photon energy at which absorption reaches 1 per μm, 2.85 eV; height of the onset of absorption above the band gap, 0.17 eV; absorption coefficient at 589 nm, 0.00 per μm; spread of the onset of absorption between polarisations, 0.56 eV; refractive index at 589 nm, 2.13; birefringence at 589 nm, 0.168; electronic permittivity by independent particles, 4.02; Abbe number, 8.7; long-wave birefringence by independent particles, 0.118; limiting solar efficiency of a film 500 nm thick, 6.0%."]}], "notes_on_the_results": {"notes": ["Every transition is moved up by 1.09 eV, which makes the least direct gap 2.81 eV, as in HSE06. The band gap in HSE06 is 2.69 eV, and without phonons nothing is absorbed between the two.", "The transition across r²SCAN's least direct gap, at Γ, is allowed: its Kane energy 2|p|²/m is 1.06 eV, as a mean over polarisations (1.6 across c and 0.00 along c). That is summed over the 2 transitions within about 0.03 eV of the lowest.", "Some polarisation reaches 1 per μm at 2.81 eV, and at 3.40 eV all of them do, a spread of 0.59 eV. By axis, it is first reached at 2.81 eV across c and 3.40 eV along c.", "Up to 10 eV, the mean ε₂, smoothed, has peaks of 1.3 at 3.2 eV, 6.7 at 4.6 eV, 3.0 at 7.2 eV and 2.8 at 8.3 eV.", "Sunlight (AM1.5G) offers 4.1 mA/cm² above the band gap of 2.69 eV, of which a film 500 nm thick on a mirror, with no reflection at its front, absorbs 2.9 by direct transitions. With only the radiative loss of a perfect absorber with that gap, a film's efficiency would be 6.4%."]}, "run_times": {"this_property": ["Our DFT code, HSE06 single point with band energies (12 atoms, 81 k-points, bands at 7 k-points): 26 s on 16 vCPUs (AMD EPYC).", "Our DFT code, r²SCAN single point with independent-particle optics, 2 runs (12 atoms, 96 k-points): 9 s (1 k-point for the optics, 18 empty bands) and 1.7 min (38 empty bands) on 4 vCPUs (AMD EPYC).", "Together these used 14 vCPU-minutes."]}}